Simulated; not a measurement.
{"material": "amorphous Ge₅S₇₁Se₂₄", "family": "infrared chalcogenide glasses", "design": {"base": "S", "second": "Se", "second_percent": 24, "third": "Ge", "third_percent": 5, "fourth": null, "fourth_percent": 0}, "nominal_atomic_percent": {"Ge": 5.0, "S": 71.0, "Se": 24.0}, "method": "A learned potential (a NEP) cooled 6 melts of about 100 atoms (starting temperature 1200 K) at 0.7 K/ps, under 0.3 GPa, and another, PET-MAD, annealed them. r²SCAN+rVV10 then relaxed each glass's atoms and volume at 0 K. The melts were cooled under a load, which was chosen to bring six trial glasses near their measured densities. So fast a quench leaves more disorder than a real glass has, and the composition may really crystallise or unmix. VASP then calculated the cells in r²SCAN+rVV10 at one k-point, without spin. A learned potential proposes how the ions follow a strain or a field, and directions in which it slides are pinned. That can leave one cell's modulus a fifth too high. The moduli are Voigt's averages, an upper bound. Neighbours are counted within 0.4 Å of the sum of their covalent radii but not across four-membered rings, and their means are over the atoms. The mean bond length averages each kind of bond's median. The formation energy is from the elements' crystals and molecules, with no correction. The electrons' responses are plain r²SCAN's. The spectrum is of independent electrons on a finer mesh, with the empty bands raised by HSE06's shift. Tauc's line is fitted where α is 100,000 to 400,000 per cm. The index is at 1550 nm, from that spectrum alone. The index leaves out the defects' absorption, below the Tauc gap or under 0.25 eV in r²SCAN. A nearly gapless cell's index can be a fifth from the others'.", "check_against_measurements": {"summary": "Against measurements on chalcogenide films and glasses, this method's mean error, and its root-mean-square error in a change, were: density 3% low and 4% (32 cases, and 1 with no value); Young's modulus 14% low and 20% (32 cases); index 7% high and 11% (18 cases); dielectric constant κ 4% high and 24% (8 cases, and 2 with no value); Tauc gap 22% low and 29% (27 cases). Over amorphous materials of all sorts, they were 1% high and 2% for 50 bond lengths, and 1% high and 13% for 53 coordination numbers. Between like materials the Tauc gap did no better than predicting no change. There were too few cases to judge dielectric constant κ. No formation energy or thermal conductivity was compared.", "properties": {"density": {"bar": "met", "least_change_taken_as_resolved": "10%"}, "Young's modulus": {"bar": "missed, with an error in a change of 20%, against a bar of 13% and 44% for predicting no change", "least_change_taken_as_resolved": "22%"}, "refractive index": {"bar": "missed, with an error in a change of 11%, against a bar of 3.5% and 22% for predicting no change", "least_change_taken_as_resolved": "13%"}, "mean bond length": {"bar": "missed, with an error in a change of 2.7% among films, against a bar of 2% and 22% for predicting no change", "least_change_taken_as_resolved": "4%"}, "mean coordination number": {"bar": "missed, with an error in a change of 13% (15% among films), against a bar of 10% and 69% for predicting no change", "least_change_taken_as_resolved": "17%"}}, "failed": {"Tauc gap, between like materials": "an error in a change of 29%, against a bar of 9% and 24% for predicting no change"}}, "remarks": ["Tauc's line is fitted to the cells' mean r²SCAN spectrum of independent electrons, raised by that much, where α is 100,000 to 400,000 cm⁻¹."], "density_g_per_cm3": {"mean": 2.647, "standard_error": 0.013, "cells": 6}, "youngs_modulus_gpa": {"mean": 10.436, "standard_error": 0.436, "cells": 5}, "refractive_index": {"mean": 2.134, "standard_error": 0.009, "cells": 4}, "static_dielectric_constant": {"mean": 5.09, "standard_error": 0.06, "cells": 3}, "tauc_gap_ev": {"mean": 2.206, "standard_error": 0.039, "cells": 4}, "mean_coordination": {"mean": 2.097, "standard_error": 0.003, "cells": 6}, "mean_bond_length_angstrom": {"mean": 2.161, "standard_error": 0.001, "cells": 6}, "formation_energy_ev_per_atom": {"mean": 0.042, "standard_error": 0.004, "cells": 6}, "neighbours": {"Ge": {"S": {"number": 3.2, "median_distance_angstrom": 2.251}, "Se": {"number": 0.8, "median_distance_angstrom": 2.383}}, "S": {"Ge": {"number": 0.225, "median_distance_angstrom": 2.251}, "S": {"number": 1.296, "median_distance_angstrom": 2.049}, "Se": {"number": 0.477, "median_distance_angstrom": 2.216}}, "Se": {"Ge": {"number": 0.167, "median_distance_angstrom": 2.383}, "S": {"number": 1.41, "median_distance_angstrom": 2.216}, "Se": {"number": 0.417, "median_distance_angstrom": 2.349}}}, "spectrum": {"note": "Near and below the gap it includes the defect states that so fast a quench leaves.", "photon_energy_ev": [1.2, 1.7, 2.2, 2.7, 3.2, 3.7, 4.2, 4.7, 5.2], "epsilon_2": [0.179, 0.129, 0.074, 0.369, 2.093, 3.932, 4.603, 5.087, 5.025]}, "notes_on_the_results": {"remarks": ["Cell 2 gave no elastic constants. They came out unstable, which this method's noise can cause.", "Cell 4 gave no response to a field. Its gap in r²SCAN is under 0.25 eV, which is too narrow for a finite field.", "HSE06's highest filled and lowest empty levels at Γ, which may be a defect's, lie 2.61, 2.55, 2.69, 0.15 eV apart in the cells. It puts the six levels on each side of the gap 0.74 eV further apart, on average, than r²SCAN does.", "The cells' own indices are 2.141, 2.106, 2.144, 2.145, and those cells' mean density is 2.634 g/cm³."]}, "run_times": ["melt and quench on a learned NEP in LAMMPS, and an anneal on PET-MAD-S 1.6, 6 runs (100 atoms): 1,239 to 1,314 s each on 4 vCPUs (AMD EPYC).", "r²SCAN+rVV10 relaxation in VASP, 6 runs (100 atoms): 694 to 5,906 s each on 16 vCPUs (AMD EPYC, Intel Xeon).", "r²SCAN response to a field in VASP, 3 runs (100 atoms): 1,392 to 2,053 s each on 16 vCPUs (AMD EPYC).", "r²SCAN+rVV10 force constants in VASP, 3 runs (100 atoms): 490 to 760 s each on 16 vCPUs (AMD EPYC, Intel Xeon).", "r²SCAN+rVV10 elastic constants in VASP, 5 runs (100 atoms): 731 to 6,414 s each on 16 vCPUs (AMD EPYC).", "HSE06 levels in VASP, 4 runs (100 atoms): 164 to 1,217 s each on 16 vCPUs (AMD EPYC, Intel Xeon).", "r²SCAN optical spectrum in VASP, 4 runs (100 atoms): 669 to 2,132 s each on 16 vCPUs (AMD EPYC).", "r²SCAN+rVV10 elastic constants in VASP, with no result: 922 s on 16 vCPUs (Intel Xeon).", "r²SCAN response to a field in VASP, with no result: 651 s on 16 vCPUs (Intel Xeon)."]}